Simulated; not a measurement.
{"formula": "LuOF", "space_group": "P2_1/c", "property": "effective masses", "method": {"name": "r²SCAN without spin–orbit coupling or phonons, as the bare bands' conductivity masses, averaged over each edge's carriers at 300 K", "program": "The DFT code and BoltzTraP2 26.3.1", "known_error": "In our tests against HSE06 with spin–orbit coupling, r²SCAN's mean masses were 8% off for the electrons of 12 semiconductors and 13% off for the holes of nine, which were mostly too light."}, "notes": ["A carrier's mass is the harmonic mean over directions.", "The distance to the next band is the least at one k-point, among the states within 0.1 eV of the edge.", "r²SCAN puts lutetium's filled 4f level too high, so it may form the valence top here or mix into it, where a real crystal's doesn't.", "Values are capped at 50 mₑ. A heavier mass is only rough, and the interpolation's noise can make it far too light.", "Coordinates of k are in the reciprocal axes of the conventional cell.", "The remaining notes are on the crystal's structure and ground state.", "The gap in r²SCAN is typically 20 to 30% too narrow, by our tests."], "caution": "Some of these results are doubtful; see the notes after them.", "values": {"electron_mass_mₑ": 0.48, "electron_masses_by_direction_mₑ": {"along b": 0.44, "at 10° from [10−1]": 0.47, "at 9° from [101]": 0.52}, "electron_density_of_states_mass_mₑ": 0.47, "effective_density_of_conduction_states_at_300_K_per_cm3": 8.1e+18, "conduction_bottom_at": "Γ", "distance_to_the_next_conduction_band_eV": 1.02, "hole_mass_mₑ": 2.1, "hole_masses_by_direction_mₑ": {"along c": 1.4, "along b": 1.5, "normal to the bc plane": "over 50"}, "hole_density_of_states_mass_mₑ": 11, "effective_density_of_valence_states_at_300_K_per_cm3": 9.6e+20, "valence_top_at": "near k = (0.09, 0, 0.47)", "distance_to_the_next_valence_band_eV": 0.0}, "structure": {"cell": {"a": 5.471, "b": 5.394, "c": 5.489, "beta": 99.86}, "sites": [["Lu", "4e", 0.1935, 0.0261, 0.2867], ["O", "4e", 0.0395, 0.7471, 0.5105], ["F", "4e", 0.4444, 0.1786, 0.6513]], "relaxed_in": "r²SCAN", "starting_structure": "a calculated one from the Materials Project"}, "ground_state": {"method": "r²SCAN", "program": "dft", "energy_above_hull_meV_per_atom": 0, "magnetic_order": "none"}, "notes_on_the_results": {"notes": ["Holes, whose edge lies at a point near k = (0.09, 0, 0.47): 1.40 mₑ along c, 1.48 along b and 82 normal to the bc plane, with a harmonic mean of 2.14. Their density-of-states mass, with all bands and valleys, is 11.4 mₑ. At the edge's own wavevector, the next band lies 0.01 eV lower. Among the states within 0.1 eV of the edge, that vertical distance falls to zero.", "HSE06 puts the valence top at zone-boundary point k = (0, 0, 0.5), so the holes' masses may differ from these."]}, "run_times": {"this_property": ["r²SCAN single point with band energies, 5 runs (12 atoms, 72 k-points): from 7 s (bands at 295 k-points) to 26 s (bands at 320 k-points) on 16 vCPUs, summing to 68 s.", "r²SCAN single point with band energies (12 atoms, 72 k-points, bands at 1 k-point): 16 s on 4 vCPUs (Intel Xeon).", "BoltzTraP2, band interpolation and Boltzmann transport (12 atoms, 7 bands, 620 irreducible k-points): 8 s on 4 vCPUs (AMD EPYC).", "Together these used 20 vCPU-minutes."]}}